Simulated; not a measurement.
{"formula": "Fe3(HPO4)4·4H2O", "space_group": "P2_1/c", "property": "orbital make-up of the electronic states", "method": {"name": "r²SCAN+U (U = 2.5 eV on Fe), with Löwdin's projections of the states", "program": "our DFT code", "known_error": "In our tests on eleven compounds of Cr to Ni, VASP's U, which acts on other orbitals than our DFT code's, gave the d states 1 to 9 points more of the valence edge, in one made the lowest empty state another band's, and moved the d states' centre up by up to 0.4 eV and the anion's p down by up to 0.6 in the five where those were compared, while another choice of orbitals often changes a share by 10 to 60% of itself."}, "notes": ["Our DFT code projects the states on free atoms' orbitals, made orthogonal by Löwdin's method, and our own script averages over energy, so counts and shares are approximate.", "A shell's centre is the mean energy of the middle 80% of its filled states, over all its element's atoms, and its marks are the means around their 10% and 90% points. Its count includes its share of the bonds, so a formally empty shell has one too.", "Energies are from the valence-band top, and states are counted down to −12 eV. A shell may have gaps between its marks, so its centre is a mean and needn't be a level. Weight in a distant band can pull a mark far out, and the centre too.", "The U lowers the filled states of the shell that it acts on and raises the empty ones, so these figures depend on its size.", "The shares of the highest filled and the lowest empty state are means over any states that are degenerate with them. Those within 0.3 eV can differ, since a flatter band nearby can outweigh that state.", "The rest of the states lies in shells that aren't named, such as most elements' outer s, or in no orbital, as between the atoms. Most metals' empty p shells aren't projected on, so their neighbours' counts and shares take in part of that weight.", "The remaining notes are on the crystal's structure and ground state.", "In our tests on oxides, the gap in r²SCAN with a U missed measured ones by 0.5 eV on average, and was about as often too wide as too narrow.", "r²SCAN+U can choose the wrong magnetic order, or give one to a crystal that really has none."], "caution": "Some of these results are doubtful; see the notes after them.", "structure": {"cell": {"a": 5.122, "b": 16.538, "c": 9.945, "beta": 119.31}, "sites": [["Fe", "2a", 0, 0, 0], ["Fe", "4e", 0.1078, 0.1989, 0.3811], ["H", "4e", -0.0131, 0.6162, 0.6711], ["H", "4e", 0.1302, 0.0483, 0.7603], ["H", "4e", 0.3128, 0.4656, 1.0285], ["H", "4e", 0.3196, 0.2043, 0.6915], ["H", "4e", 0.4205, 0.5835, 0.4383], ["H", "4e", 0.4255, 0.7082, 0.8505], ["P", "4e", 0.265, 0.6922, 0.5044], ["P", "4e", 0.4658, 0.5745, 0.184], ["O", "4e", 0.0086, 0.0584, 0.8084], ["O", "4e", 0.0674, 0.7002, 0.5778], ["O", "4e", 0.1278, 0.73, 0.3438], ["O", "4e", 0.2123, 0.6356, 0.1235], ["O", "4e", 0.293, 0.597, 0.4881], ["O", "4e", 0.3086, 0.0957, 0.3695], ["O", "4e", 0.3282, 0.4882, 0.1232], ["O", "4e", 0.3748, 0.1857, 0.6155], ["O", "4e", 0.3849, 0.0661, 0.1401], ["O", "4e", 0.4219, 0.2256, 0.8908]], "relaxed_in": "r²SCAN+U (U = 2.5 eV on Fe)", "starting_structure": "a calculated one from the Materials Project"}, "values": {"filled_shells": {"Fe 3d": {"electrons_per_atom": 5.8, "centre_eV": -5.76, "lower_mark_eV": -8.8, "upper_mark_eV": -1.5}, "H 1s": {"electrons_per_atom": 0.4, "centre_eV": -8.67, "lower_mark_eV": -10.4, "upper_mark_eV": -5.6}, "P 3p": {"electrons_per_atom": 1.1, "centre_eV": -6.74, "lower_mark_eV": -9.3, "upper_mark_eV": -3.9}, "O 2p": {"electrons_per_atom": 5.1, "centre_eV": -4.7, "lower_mark_eV": -8.9, "upper_mark_eV": -2.2}}, "shares_within_0.3_eV_of_the_valence_band_top_percent": {"Fe 3d": 96, "O 2p": 2, "H 1s": 1, "the rest": 1}, "shares_within_0.3_eV_of_the_conduction_band_bottom_percent": {"Fe 3d": 91, "O 2p": 8, "P 3p": 1, "the rest": 1}, "shares_of_the_highest_filled_state_percent": {"Fe 3d": 96, "O 2p": 3, "the rest": 1}, "shares_of_the_lowest_empty_state_percent": {"Fe 3d": 93, "O 2p": 5, "P 3p": 1, "the rest": 1}}, "ground_state": {"method": "r²SCAN+U", "program": "our DFT code", "energy_above_hull_meV_per_atom": 5, "magnetic_order": "antiferromagnetic"}, "notes_on_the_results": {"notes": ["What a shell has below the lowest energy that is counted, as in the 2s bands of N, O and F, is left out, so its count can be short. That limit may run through a band here, so the marks and centres of H 1s may depend on it.", "The remaining notes are on the crystal's structure and ground state.", "The electrons with a U may settle in several states, and this is the lowest that a search found in this cell."]}, "run_times": {"this_property": ["Our DFT code, r²SCAN+U single point with density of states (156 atoms, 3×3×3 k-mesh, 196-point k-mesh for the density of states, spin-polarised): 42 min on 16 vCPUs (AMD EPYC)."]}}